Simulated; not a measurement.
{"formula": "AgGaS2", "space_group": "Pna2_1", "property": "point defect", "of": {"defect": "Si on Ga's site"}, "method": {"name": "DD-RSH-CAM supercell at one k-point, with the atoms held where r²SCAN left them after a search in PBEsol, and corrected for its size", "program": "VASP 6.6.1, with our DFT code for the band gap and the permittivities, and pydefect 0.10.1 for the correction", "known_error": "Seventeen donors' levels were 0.19 eV from measured ones on average, but the six deeper than 0.1 eV were 0.4 off and the worst 1.7."}, "notes": ["Charges from +1 to −1 were calculated, in a supercell of 64 atoms whose images lie 12.3 Å apart. There, at one mean-value k-point, away from Γ, VASP relaxed ten defect structures with PBEsol, and then, with r²SCAN, the best at each charge that the defect held. A relaxation stops, often at its first step in the second functional, once it is predicted to gain under 4 meV more in the first or 8 meV in the second, and that gain is counted. One that runs out of steps may have up to 50 meV left. The size correction (after Kumagai and Oba) uses a static permittivity of 8.7 to 9.1 by axis.", "Only the nearest neighbours are listed, so longer bonds may be left out.", "A shallow level's depth isn't the hybrid's own, since the model takes its mass and permittivity from the study in r²SCAN.", "The remaining notes are on the crystal's structure and ground state.", "r²SCAN puts Cu's and Ag's filled d levels too high, so such a compound's gap is typically 0.6 to 1.1 eV too narrow, and can close."], "caution": "Some of these results are doubtful; see the notes after them.", "values": {"host_band_gap_eV": 2.95, "stable_charges": [1, 0], "transition_levels": [{"charges": "+1/0", "above_valence_band_eV": 2.91, "below_conduction_band_eV": 0.03, "kind": "shallow donor"}]}, "structure": {"cell": {"a": 6.631, "b": 8.043, "c": 6.478}, "sites": [["Ag", "4a", 0.0856, 0.1263, 0], ["Ga", "4a", 0.0689, 0.6261, 0.008], ["S", "4a", 0.0589, 0.6083, 0.6545], ["S", "4a", 0.1001, 0.1404, 0.6097]], "relaxed_in": "r²SCAN", "starting_structure": "a guess, made by putting other elements into another crystal's structure, and relaxing or resizing it with learned potentials"}, "ground_state": {"method": "r²SCAN", "program": "our DFT code", "energy_above_hull_meV_per_atom": 0, "magnetic_order": "none"}, "notes_on_the_results": {"notes": ["VASP then ran DD-RSH-CAM on three of the defect's structures and on the perfect cell, with the atoms held. Those are the states that were stable in r²SCAN or might become so, and the hybrid hasn't tested any other charge. The valence-band top is the perfect cell's highest level, moved by r²SCAN's step from its k-point to the true top, and the gap of 2.9 eV is DD-RSH-CAM's by our DFT code. DD-RSH-CAM's share of exact exchange falls from 100% at short range to 16% at long range, which is the inverse of the crystal's electronic permittivity, and is half way between at 0.4 Å.", "As the Fermi level rises through the gap, the defect's charge goes from +1 to 0. (+1/0) is shallow: no deeper state of its electron was found, and a hydrogen-like model with a calculated band mass of 0.19 free-electron masses binds it by roughly 0.033 eV. No negative state was found to be stable in the gap (though the crossing (+1/−1) lies only 0.09 eV inside the conduction band).", "Counting from the valence-band top, the study from r²SCAN's energies, in HSE06's gap of 2.4 eV, has (+1/0) shallow, about 0.033 eV from the conduction-band bottom by a hydrogen-like model.", "At a charge of +1, it has 4 S at 2.16 Å, where Ga had 4 S at 2.29 Å.", "In DD-RSH-CAM some of the charge is in a band at a charge of 0, so that state is left out.", "These further numbers aren't settled. A state at a charge of 0 isn't counted, since some of the charge is in a band. If it is counted, then by DD-RSH-CAM's own states, at +1, 0 and −1, (+1/0) lies 0.43 eV inside the conduction band. The energy of so spread an electron depends on the cell. At its one k-point, the perfect crystal's lowest empty level lies 0.96 eV above the conduction-band bottom, and the electron gains up to 0.26 eV by exchange with itself.", "Another form of this crystal is 3 meV per atom lower, so this one may be unstable to a distortion that this supercell can't hold."]}, "run_times": {"this_property": ["Our DFT code, r²SCAN DFPT permittivity and Born charges with their ground state (16 atoms, 48 k-points, further k-points of its own for the field's response): 54 s on 16 vCPUs (AMD EPYC).", "Our DFT code, RPA@r²SCAN dielectric matrix at one q-point with its ground state (16 atoms, 2 k-points, 1,441 empty bands, 150 eV screening cutoff): 43 s on 16 vCPUs (AMD EPYC).", "Our DFT code, DD-RSH-CAM single point (16 atoms, 36 k-points): 1.9 min on 16 vCPUs (AMD EPYC).", "Our DFT code, DD-RSH-CAM's screened stand-in single point with band energies (16 atoms, 36 k-points, bands at 1 k-point): 2.3 min on 16 vCPUs (AMD EPYC).", "Our DFT code, r²SCAN single point (16 atoms, 36 k-points): 17 s on 4 vCPUs (AMD EPYC).", "Our DFT code, HSE06 single point with band energies (16 atoms, 36 k-points, bands at 1 k-point): 1.8 min on 16 vCPUs (AMD EPYC).", "Our DFT code, r²SCAN single point with band energies (16 atoms, 64 k-points, bands at 4 k-points): 21 s on 4 vCPUs (AMD EPYC).", "Our DFT code, r²SCAN DFPT Γ-point phonons, permittivity and Born charges with their ground state (16 atoms, 48 k-points, further k-points of its own for the field's response): 1.9 min on 16 vCPUs (AMD EPYC).", "pydefect, finite-size charge corrections, 17 runs: 2 s each on 4 vCPUs, summing to 34 s.", "Its runs, timed or not, include those on the perfect crystal, and the semilocal search for the defect's structures."]}}